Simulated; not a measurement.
{"formula": "Sr6YRh(BO3)6", "space_group": "R-3", "property": "spin–orbit splittings at the band edges", "method": {"name": "r²SCAN with spin–orbit coupling", "program": "dft", "known_error": "In our tests on 11 semiconductors with no atom heavier than tellurium, r²SCAN's split-off energies were typically 5% under the measured ones (in Carrier and Wei, arXiv:cond-mat/0403409), while its gaps are usually too narrow, and its spin splittings have had only one test against measurement (Sakano et al., arXiv:1205.3005)."}, "notes": ["The bands, and so the gap, were made self-consistent with spin–orbit coupling, with no atom moved.", "The crystal has an inversion, which with time reversal keeps every level twofold, so no band's spins are split.", "Coordinates of k are in the reciprocal axes of the conventional cell.", "The remaining notes are on the crystal's structure and ground state.", "In our tests on compounds of Rh, Ir, Pd, Pt or Au with oxygen or a halogen, the gap in r²SCAN was typically 30 to 50% narrower than HSE06's, which may itself be too wide."], "structure": {"cell": {"a": 12.231, "c": 9.116}, "sites": [["Sr", "18f", 0.0427, 0.4708, 0.3034], ["Y", "3a", 0, 0, 0], ["Rh", "3b", 0, 0, 0.5], ["B", "18f", 0.0562, 0.1928, 0.2408], ["O", "18f", 0.0071, 0.2631, 0.1873], ["O", "18f", 0.0322, 0.8726, 0.1534], ["O", "18f", 0.0419, 0.1631, 0.3895]], "relaxed_in": "r²SCAN", "starting_structure": "a calculated one from the Materials Cloud three-dimensional crystals database, as copied in the data set Massive Atomic Diversity"}, "values": {"r²SCAN_gap_without_the_coupling_eV": 2.8, "r²SCAN_gap_with_the_coupling_eV": 2.73, "valence_top_at": "near k = (0.08, 0, 0.33)", "conduction_bottom_at": "Γ", "valence_spin_splitting_meV": 0, "valence_spin_splitting_coefficient_α_eV_Å": 0, "conduction_spin_splitting_meV": 0, "conduction_spin_splitting_coefficient_α_eV_Å": 0}, "ground_state": {"method": "r²SCAN", "program": "dft", "energy_above_hull_meV_per_atom": 0, "magnetic_order": "none"}, "notes_on_the_results": {"notes": ["Without the coupling, neither edge is a threefold level that lies clear of the other bands, so no split-off energy is given."]}, "run_times": {"this_property": ["r²SCAN+SOC single point with band energies (32 atoms, 3×3×3 k-mesh, with a search for the band edges over many further k-points): 19 s on 16 vCPUs (AMD EPYC)."]}}